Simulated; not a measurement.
{"series": "GaSe-type In₂SSe (S–In–In–Se from the bottom) on one layer, antiparallel, on a common lattice", "what_changes": "the lower layer", "about": "These values are gathered from the members' own records, and the series may have further members that aren't given here. A pair of members is compared in the methods that have both. The methods disagree on it if two put it in opposite orders, each by more than any stated margin, and it's otherwise too close to tell if one is within that margin. Signs are counted likewise. A percentage is null where the mean size is within the margin. Agreement between methods doesn't show that they're right.", "quantities": [{"quantity": "the barrier to sliding out of the lower hollow, in meV per cell"}, {"quantity": "the binding energy, in meV/Å²"}, {"quantity": "the spacing in the lower hollow, in Å", "methods_and_checks": ["Plane-wave PAW DFT in VASP, for free-standing layers with static nuclei, each in its method's own structure. Any values in HSE06 or the RPA are instead single points on the r²SCAN+rVV10 structures. Each layer's type of structure is assumed, and it may never have been made in that form. r²SCAN+rVV10's steps are 10% off measured ones in bilayers and 20% in thicker stacks, for BN and dichalcogenides. It puts MoS₂'s above those of WS₂, MoSe₂ and WSe₂, where the one study of all four puts it lowest. Barriers, binding energies and gaps weren't checked against measurements, and the one wall's width that was is 51% too large. "], "members": [{"member": "GaSe-type In₂SSe (Se–In–In–S from the bottom)", "r²SCAN+rVV10": 3.012, "LDA": 2.678}, {"member": "GaSe-type In₂SSe (S–In–In–Se from the bottom)", "r²SCAN+rVV10": 3.109, "LDA": 2.765}, {"member": "InSe", "r²SCAN+rVV10": 3.095, "LDA": 2.741}], "agreement": {"margin": 0.005, "all methods": {"on_each_member's_sign": {"agree": 3, "disagree": 0}, "on_each_pair's_order": {"agree": 3, "disagree": 0}}, "LDA against r²SCAN+rVV10": {"on_each_member's_sign": {"agree": 3, "disagree": 0}, "on_each_pair's_order": {"agree": 3, "disagree": 0}, "mean_difference": -0.344, "mean_absolute_difference_as_percent_of_the_mean_size": 11.2, "mean_absolute_difference_in_changes_between_members_as_percent_of_their_mean_size": 20.6}}}, {"quantity": "the gap in the hollow that is lower in r²SCAN+rVV10, in eV", "methods_and_checks": ["Plane-wave PAW DFT in VASP, for free-standing layers with static nuclei, each in its method's own structure. Any values in HSE06 or the RPA are instead single points on the r²SCAN+rVV10 structures. Each layer's type of structure is assumed, and it may never have been made in that form. r²SCAN+rVV10's steps are 10% off measured ones in bilayers and 20% in thicker stacks, for BN and dichalcogenides. It puts MoS₂'s above those of WS₂, MoSe₂ and WSe₂, where the one study of all four puts it lowest. Barriers, binding energies and gaps weren't checked against measurements, and the one wall's width that was is 51% too large. "], "members": [{"member": "GaSe-type In₂SSe (Se–In–In–S from the bottom)", "r²SCAN+rVV10": 1.721, "LDA": 1.307, "HSE06": 2.121}, {"member": "GaSe-type In₂SSe (S–In–In–Se from the bottom)", "r²SCAN+rVV10": 1.67, "LDA": 1.227, "HSE06": 2.06}, {"member": "InSe", "r²SCAN+rVV10": 1.577, "LDA": 1.163, "HSE06": 1.947}], "agreement": {"margin": 0.02, "all methods": {"on_each_member's_sign": {"agree": 3, "disagree": 0}, "on_each_pair's_order": {"agree": 3, "disagree": 0}}, "LDA against r²SCAN+rVV10": {"on_each_member's_sign": {"agree": 3, "disagree": 0}, "on_each_pair's_order": {"agree": 3, "disagree": 0}, "mean_difference": -0.424, "mean_absolute_difference_as_percent_of_the_mean_size": 25.6, "mean_absolute_difference_in_changes_between_members_as_percent_of_their_mean_size": 20.1}, "HSE06 against r²SCAN+rVV10": {"on_each_member's_sign": {"agree": 3, "disagree": 0}, "on_each_pair's_order": {"agree": 3, "disagree": 0}, "mean_difference": 0.387, "mean_absolute_difference_as_percent_of_the_mean_size": 23.3, "mean_absolute_difference_in_changes_between_members_as_percent_of_their_mean_size": 20.8}}}, {"quantity": "the size of the change in the potential's step between the two hollow stackings, in mV", "methods_and_checks": ["Plane-wave PAW DFT in VASP, for free-standing layers with static nuclei, each in its method's own structure. Any values in HSE06 or the RPA are instead single points on the r²SCAN+rVV10 structures. Each layer's type of structure is assumed, and it may never have been made in that form. r²SCAN+rVV10's steps are 10% off measured ones in bilayers and 20% in thicker stacks, for BN and dichalcogenides. It puts MoS₂'s above those of WS₂, MoSe₂ and WSe₂, where the one study of all four puts it lowest. Barriers, binding energies and gaps weren't checked against measurements, and the one wall's width that was is 51% too large. "], "members": [{"member": "GaSe-type In₂SSe (S–In–In–Se from the bottom)", "r²SCAN+rVV10": 18.4, "LDA": 8.5, "HSE06-D3(BJ)": 22.4}, {"member": "InSe", "LDA": 14.6, "HSE06-D3(BJ)": 28.6}]}]}